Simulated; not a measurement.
{"formula": "MnTi2O5", "space_group": "C2/c", "property": "relaxed structure and formation energy", "method": {"name": "r²SCAN+U (U = 1.7 eV on Mn and 1.4 eV on Ti)", "program": "dft", "known_error": "On oxides and halides with a U in our tests, it missed measured formation enthalpies by 0.03 eV per atom and volumes by 1% on average. Its competing phases and elements may have used one too. Put on one zero, their energies agreed within 0.13 meV per atom in nine of ten, but about one magnetic run in fifty ended in another state."}, "notes": ["A learned potential took the relaxation's first steps, and DFT finished it. No distortion of lower symmetry was looked for, except any that an order of spins or orbitals brings, so the crystal may be unstable against one.", "The hull is built from a list of measured and predicted phases of these elements, in the same method. Most of those were relaxed by a learned potential and then loosely by DFT, which in a few left the potential's cell as it was.", "The energies of the metals with a U, and of O₂, F₂ and Cl₂, each have a shift that is fitted to measured formation enthalpies.", "A label such as O1 counts that element's sites, in the structure's order.", "The formation energy is relative to Mn's fitted energy, Ti's fitted energy and O₂'s fitted energy.", "In our tests on oxides of divalent Mn or Ni, the gap in r²SCAN with a U was mostly too narrow, by up to 1.8 eV.", "r²SCAN+U can choose the wrong magnetic order, or give one to a crystal that really has none."], "structure": {"cell": {"a": 10.017, "b": 5.297, "c": 7.09, "beta": 110.13}, "sites": [["Mn", "4a", 0, 0, 0], ["Ti", "8f", 0.1337, 0.4863, 0.2178], ["O", "4e", 0, 0.2264, 0.25], ["O", "8f", 0.0866, 0.362, 0.9434], ["O", "8f", 0.1984, 0.1801, 0.6704]], "relaxed_in": "r²SCAN+U (U = 1.7 eV on Mn and 1.4 eV on Ti)", "before_relaxation": {"source": "a calculated one from the Open Quantum Materials Database", "space_group": "C2/c", "cell": {"a": 10.058, "b": 5.235, "c": 7.067, "beta": 110.28}, "sites": [["Mn", "4a", 0, 0, 0], ["Ti", "8f", 0.1335, 0.4865, 0.2206], ["O", "4e", 0, 0.2219, 0.25], ["O", "8f", 0.0872, 0.3577, 0.9441], ["O", "8f", 0.1966, 0.1788, 0.6656]]}}, "values": {"formation_energy_eV_per_atom": -2.978, "energy_above_hull_meV_per_atom": 35, "band_gap_eV": 1.62, "gap_is_direct": false, "least_direct_gap_eV": 1.77, "density_g_per_cm3": 4.34, "volume_Å3_per_atom": 11.04, "magnetic_order": "antiferromagnetic", "kind_of_order_is_decided_in_this_method": true, "net_moment_μB_per_formula_unit": 0.0, "dimensions_of_bonding": 3, "is_polar": false, "nearest_neighbours_Å": {"Ti–O": 1.82, "Mn–O": 2.14}, "neighbours": {"Mn": "6 O (2 at 2.14, 2 at 2.16 and 2 at 2.20 Å) [MnO₆ octahedron, angles 77 to 103°]", "Ti": "6 O (5 at 1.82 to 1.99 and 1 at 2.25 Å) [TiO₆ octahedron, uneven bonds, angles 74 to 107°]", "O1": "2 Ti at 1.99 Å and 2 Mn at 2.14 Å", "O2": "3 Ti (1 at 1.95, 1 at 1.99 and 1 at 2.25 Å) and 1 Mn at 2.20 Å", "O3": "2 Ti at 1.82 and 1.95 Å (132° apart) and 1 Mn at 2.16 Å"}, "shortest_distances_of_other_pairs_Å": {"Ti–Ti": 2.87, "Mn–Ti": 3.06, "Mn–Mn": 3.54}, "lowest_mixture_of_other_formulas": [{"formula": "MnTiO3", "space_group": "R-3", "share_of_atoms": 0.625, "formation_energy_eV_per_atom": -2.84, "structure_is_from": "the Materials Project"}, {"formula": "TiO2", "space_group": "I4_1/amd", "share_of_atoms": 0.375, "formation_energy_eV_per_atom": -3.301, "structure_is_from": "the Materials Project"}], "energy_above_that_mixture_meV_per_atom": 35}, "notes_on_the_results": {"notes": ["Through its 6 O, Mn shares edges with 4 Ti, and corners with 2 Mn (Mn–O–Mn 112°) and 6 Ti. Through its 6 O, Ti shares a face with 1 Ti, edges with 2 Mn and 1 Ti, and corners with 3 Mn and 4 Ti (Ti–O–Ti 129 to 132°).", "Another structure of this formula, one built by analogy in space group Cmcm, lies 19 meV per atom below the crystal. That structure has a formation energy of −2.997 eV per atom and 11.9 Å³ per atom, and is listed with 16 atoms in its primitive cell. On its own mesh of k-points, that structure's gap is 2.0 eV in r²SCAN+U (a full calculation may find another magnetic order, and a gap that differs by about 1 eV).", "The TiO₂ in the mixture lies 8 meV per atom below its usual form, which is in space group P4_2/mnm (COD 9001681).", "The relaxed crystal is itself among the listed phases, one built by analogy.", "Occupations of the d shells' natural orbitals, out of 1 for each spin, with U = 1.7 eV on Mn and 1.4 eV on Ti: Mn, majority 1.00, 0.99 × 2, 0.98, 0.97 and minority 0.10, 0.09, 0.03 × 3; Ti, majority 0.29 × 2, 0.20, 0.19, 0.15 and minority 0.28 × 2, 0.19, 0.17, 0.14.", "The band gap is indirect, from the zone-boundary point k = (1, 0, −0.5) to the zone-boundary point k = (0.5, 0.5, −0.5). The least direct gap lies at the zone-boundary point k = (0.5, 0.5, −0.5). Here k is in the reciprocal axes of the conventional cell."]}, "run_times": {"relaxation_and_ground_state": ["The learned potential PET-OMat, first guess at the structure, which DFT may not use (16 atoms): 10 s on 4 vCPUs (AMD EPYC).", "r²SCAN+U single point, 4 runs (16 atoms, 72 k-points, spin-polarised): from 12 s to 15 s (both of those: light settings) on 4 vCPUs (AMD EPYC), summing to 55 s.", "r²SCAN+U single point, 11 runs (spin-polarised): from 8 s (16 atoms, 72 k-points, light settings) to 25 s (32 atoms, 36 k-points, light settings) on 16 vCPUs (AMD EPYC), summing to 3.0 min.", "r²SCAN+U relaxation (16 atoms, 72 k-points, spin-polarised, 7 steps): 15 s on 16 vCPUs (AMD EPYC).", "r²SCAN+U single point with band energies, 3 runs (16 atoms, 245 k-points, spin-polarised): from 22 s (bands at 59 k-points) to 31 s (bands at 182 k-points) on 16 vCPUs (AMD EPYC), summing to 76 s.", "Together these used 76 vCPU-minutes."]}}